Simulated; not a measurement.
{"formula": "CaEuFeNbO6", "space_group": "F-43m", "property": "relaxed structure and formation energy", "method": {"name": "r²SCAN+U (U = 2.5 eV on Fe)", "program": "dft", "known_error": "On oxides and halides with a U in our tests, it missed measured formation enthalpies by 0.03 eV per atom and volumes by 1% on average. Its competing phases and elements may have used any of our builds. Put on one zero, their energies agreed within 0.13 meV per atom in nine of ten, but about one magnetic run in fifty ended in another state."}, "notes": ["A learned potential took the relaxation's first steps, and DFT finished it. No distortion of lower symmetry was looked for, except any that an order of spins or orbitals brings, so the crystal may be unstable against one.", "The hull is built from a list of measured and predicted phases of these elements, in the same method. Most of those were relaxed by a learned potential and then loosely by DFT, which in a few left the potential's cell as it was.", "The energies of the metals with a U, and of O₂, F₂ and Cl₂, each have a shift that is fitted to measured formation enthalpies.", "Our list of phases has no other structure of this formula, so none was compared.", "The relaxed crystal is itself among the listed phases, one from the Materials Project.", "r²SCAN can make the volume of a compound of divalent Eu 5% too small.", "r²SCAN+U can choose the wrong magnetic order, or give one to a crystal that really has none."], "caution": "Some of these results are doubtful; see the notes after them.", "values": {"formation_energy_eV_per_atom": -2.881, "energy_above_hull_meV_per_atom": 89, "band_gap_eV": 0.0, "states_at_fermi_level_per_eV_per_atom": 0.14, "unenhanced_sommerfeld_coefficient_mJ_per_K2_per_mol_of_atoms": 0.33, "density_g_per_cm3": 5.88, "volume_Å3_per_atom": 12.34, "magnetic_order": "ferrimagnetic", "kind_of_order_is_decided_in_this_method": true, "net_moment_μB_per_formula_unit": 2.0, "dimensions_of_bonding": 3, "is_polar": false, "nearest_neighbours_Å": {"Nb–O": 1.97, "Fe–O": 1.98, "Ca–O": 2.79, "Eu–O": 2.79}, "neighbours": {"Ca": "12 O at 2.79 Å [CaO₁₂ cuboctahedron]", "Eu": "12 O at 2.79 Å [EuO₁₂ cuboctahedron]", "Fe": "6 O at 1.98 Å [FeO₆ octahedron]", "Nb": "6 O at 1.97 Å [NbO₆ octahedron]", "O": "1 Nb at 1.97 Å, 1 Fe at 1.98 Å (Nb–O–Fe 180°), 2 Eu at 2.79 Å and 2 Ca at 2.79 Å"}, "shortest_distances_of_other_pairs_Å": {"Ca–Fe": 3.42, "Ca–Nb": 3.42, "Eu–Fe": 3.42, "Eu–Nb": 3.42, "Ca–Eu": 3.95, "Fe–Nb": 3.95}, "lowest_mixture_of_other_formulas": [{"formula": "Ca2FeNbO6", "space_group": "P2_1/c", "share_of_atoms": 0.5, "formation_energy_eV_per_atom": -2.944, "structure_is_from": "Alexandria"}, {"formula": "Eu2FeNbO6", "space_group": "P2_1/c", "share_of_atoms": 0.5, "formation_energy_eV_per_atom": -2.996, "structure_is_by_analogy": true}], "energy_above_that_mixture_meV_per_atom": 89}, "structure": {"cell": {"a": 7.903}, "sites": [["Ca", "4a", 0, 0, 0], ["Eu", "4b", 0.5, 0.5, 0.5], ["Fe", "4c", 0.25, 0.25, 0.25], ["Nb", "4d", 0.75, 0.75, 0.75], ["O", "24g", 0.5012, 0.25, 0.25]], "relaxed_in": "r²SCAN+U (U = 2.5 eV on Fe)", "before_relaxation": {"source": "a calculated one from the Alexandria database", "space_group": "F-43m", "cell": {"a": 7.987}, "sites": [["Ca", "4a", 0, 0, 0], ["Eu", "4b", 0.5, 0.5, 0.5], ["Fe", "4c", 0.25, 0.25, 0.25], ["Nb", "4d", 0.75, 0.75, 0.75], ["O", "24g", 0.5001, 0.25, 0.25]]}}, "notes_on_the_results": {"notes": ["The states at the Fermi level are averaged over about 0.1 eV. Its bands overlap so little that this average may be what gives it most of them, so they and the Sommerfeld coefficient are only rough.", "Through its 12 O, Ca shares faces with 6 Eu, 4 Fe and 4 Nb, and corners with 12 Ca. Through its 12 O, Eu shares faces with 6 Ca, 4 Fe and 4 Nb, and corners with 12 Eu. Through its 6 O, Fe shares faces with 4 Ca and 4 Eu, and corners with 6 Nb. Through its 6 O, Nb shares faces with 4 Ca and 4 Eu, and corners with 6 Fe.", "The formation energy is relative to fcc Ca, distorted bcc Eu (antiferromagnetic in r²SCAN), Fe's fitted energy, bcc Nb and O₂'s fitted energy.", "Occupations of the d shells' natural orbitals, out of 1 for each spin, with U = 2.5 eV on Fe: Fe, majority 1.00 × 3, 0.99 × 2 and minority 0.22 × 2, 0.13 × 3.", "The electrons with a U may settle in several states, and this is the lowest that a search found in this cell.", "It has no gap, as the valence and conduction bands overlap, by at least 0.06 eV. r²SCAN puts europium's filled 4f states too high, which often closes a gap, and then makes its magnetic order unreliable. In that functional the crystal's electrons nearly fill whole bands, so the real one may well be a semiconductor."]}, "run_times": {"relaxation_and_ground_state": ["The learned potential PET-OMat, first guess at the structure, which DFT may not use (10 atoms): 7 s on 4 vCPUs (AMD EPYC).", "r²SCAN+U single point, 8 runs (10 atoms, spin-polarised): from 10 s (4×4×4 k-mesh) to 72 s (6×6×6 k-mesh, light settings) on 4 vCPUs, summing to 4.4 min.", "r²SCAN+U search for the lowest filling of the orbitals, 2 runs (10 atoms, 3×3×3 k-mesh, spin-polarised, light settings): 14 to 47 s each on 4 vCPUs (Intel Xeon).", "r²SCAN+U relaxation (10 atoms, 7×7×7 k-mesh, spin-polarised, 5 steps): 37 s on 16 vCPUs (Intel Xeon).", "r²SCAN+U single point, 11 runs (spin-polarised): from 5 s (10 atoms, 4×4×4 k-mesh, light settings) to 54 s (20 atoms, 108 k-points, light settings) on 4 vCPUs, summing to 4.6 min.", "r²SCAN+U single point (20 atoms, 108 k-points, spin-polarised, light settings): 16 s on 16 vCPUs (Intel Xeon).", "r²SCAN+U single point with band energies, 2 runs (10 atoms, 9×9×9 k-mesh, spin-polarised): 13 s (bands at 199 k-points) and 15 s (bands at 72 k-points) on 16 vCPUs.", "r²SCAN+U single point with band energies (10 atoms, 9×9×9 k-mesh, bands at 5 k-points, spin-polarised): 36 s on 4 vCPUs (Intel Xeon).", "Together these used 65 vCPU-minutes."]}}